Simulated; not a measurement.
{"formula": "BaGe2As2", "space_group": "P4_2mc", "property": "Bader charges", "method": {"name": "r²SCAN+rVV10, with Bader's analysis of the density", "program": "our DFT code", "known_error": "In our tests on over 100 crystals, our DFT code's and VASP's mean charges of an element differed by 0.01 e in the median, and by about 0.3 e at most, in perchlorates, where our DFT code's match a calculation with all the electrons."}, "notes": ["A Bader charge is not an oxidation state: in a salt it's usually smaller, and in an alloy it also counts how the atoms share the space.", "Our own script averages the atoms' charges, and gives any maximum of the density on a bond between two like atoms of a non-metal or metalloid to those atoms."], "caution": "The crystal's structure or ground state is in some doubt; see the notes after the results.", "values": {"mean_charges_e": {"Ba": 1.38, "Ge": 0.22, "As": -0.91}, "mean_basin_volumes_Å3": {"Ba": 27.7, "Ge": 21.4, "As": 30.9}}, "structure": {"cell": {"a": 7.815, "c": 8.663}, "sites": [["Ba", "2a", 0, 0, 0], ["Ba", "2c", 0, 0.5, 0.023], ["Ge", "4e", 0.1633, 0.5, 0.6076], ["Ge", "4e", 0.3346, 0.5, 0.3673], ["As", "8f", 0.2307, 0.2457, 0.7555]], "relaxed_in": "r²SCAN+rVV10", "starting_structure": "a measured one from the Crystallography Open Database"}, "ground_state": {"method": "r²SCAN+rVV10", "program": "our DFT code", "energy_above_hull_meV_per_atom": 0, "magnetic_order": "none"}, "notes_on_the_results": {"notes": ["The remaining notes are on the crystal's structure and ground state.", "In r²SCAN+rVV10, a gap as narrow as this crystal's is often half the real one, or less."]}, "run_times": {"this_property": ["Our DFT code, r²SCAN+rVV10 single point with Bader charges (20 atoms, 5×5×5 k-mesh): 21 s on 16 vCPUs (AMD EPYC)."]}}